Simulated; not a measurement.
{"material": "amorphous Hf₀.₅Zr₀.₅O₁.₂₂N₀.₅₂ on GaN", "family": "amorphous insulators on GaN and silicon carbide", "design": {"channel": "GaN", "host": "Hf", "guest": "Zr", "share": 0.5, "nitrogen": 0.3}, "what": "band alignment of amorphous Hf₀.₅Zr₀.₅O₁.₂₂N₀.₅₂ on GaN(0001)", "method": "The line-up is the mean of 10 stacks in r²SCAN, and the insulator's edges are the median of 6 vibrating cells in dielectric-dependent PBE0. All were quenched with the learned potential PET-MAD. The channel's edges are HSE06's, with spin–orbit coupling. The code is our DFT code, but for the channel's lattice and spin–orbit shift and the permittivity, which are VASP's. The interfaces are abrupt, with no interlayer. A stack has a gap if r²SCAN gives it over 0.3 eV at its one k-point. The others are averaged in, and the barriers are unsound if they are the majority. The optical permittivity is from r²SCAN in VASP.", "check_against_measurements": {"summary": "Barriers for holes were compared with 18 photoemission values from three groups, mostly of simple oxides on GaN. A change of insulator within one group's values was 0.63 eV off, against 1.03 eV for predicting no change, but among the metal oxides alone it was hardly better than predicting no change. Barriers for electrons failed the same check (1.6 eV off, no better than no change), and oxynitrides, the interface's own dipole and the other properties are unchecked.", "properties": {"barrier for holes": {"bar": "missed, with an error in a change of 0.63 eV, where 0.5 was allowed and predicting no change gives 1.03", "least_change_taken_as_resolved": "0.65 eV"}}, "failed": {"barrier for electrons": "an error in a change of 1.63 eV, against a bar of 0.50 and 1.60 for predicting no change"}}, "known_limit": "Against 12 measured cases on GaN and SiC, ten of this method's conduction edges were within about 0.8 eV, as often high as low. MgO's was about 3 eV too low, and that of an oxide of Al and Ti 1.5 eV too high. So a change in the barrier for electrons between insulators was no better than predicting none.", "caveats": ["By our own rule, a cell is partly crystallised if its cations' strongest Bragg peak is over half a perfect crystal's. Glassy ones have 0.15 to 0.4 of it, and some lie between.", "The hybrid's gaps of these glasses can miss those of real films by about 2 eV either way. Silica's is 9.9 eV against a measured 8.9 (Afanas'ev and Stesmans, 2000), and MgO's barriers on GaN are 2.3 eV for holes and 0.1 for electrons, against a measured 1.2 and 2.8 (Supardan and colleagues, 2019)."], "against_photoemission": "This very pair wasn't compared. In the check's HfO₂ on GaN, the barrier for holes is 0.31 eV above the median of 2 series of measurements (whose values span 1.3 eV). In the check's ZrO₂ on GaN, the insulator's conduction edge over the channel's valence edge is 0.32 eV below one group's measured value, and the barrier for holes is 0.75 eV above one group's measured value. Nitrogen moves the valence edge, and this design may miss by another amount.", "percent_of_stacks_with_a_gap": 100.0, "channel_gap_ev": 3.154, "values": {"electron_barrier_ev": 0.575, "hole_barrier_ev": 0.354, "insulator_gap_ev": 4.083, "density_g_cm3": 7.466, "optical_permittivity": 5.39}, "standard_errors_of_sampling": {"electron_barrier_ev": 0.11, "hole_barrier_ev": 0.126, "insulator_gap_ev": 0.121, "density_g_cm3": 0.043, "optical_permittivity": 0.024}, "partly_crystallised_but_counted_with_the_rest": {"stacks": "1 of 10", "cells_of_the_glass": "0 of 6"}, "definitions": "The barrier for holes is the channel's valence edge less the insulator's, and that for electrons is the insulator's conduction edge less the channel's. By our own rule, the glass's valence edge passes over one filled level for every 20 anions, which in oxides usually puts it 0.2 to 0.7 eV under the highest, and with nitrogen can put it further. Its conduction edge passes over up to as many empty levels that are spread over fewer than ten atoms.", "run_times": ["r²SCAN and HSE06 on the channel's crystal in our DFT code (4 atoms): 11 s on 16 vCPUs (Intel Xeon).", "melt, quench and vibrations of the glass with PET-MAD, 6 runs (104 atoms): 1,840 to 3,046 s each on 4 vCPUs (AMD EPYC).", "r²SCAN relaxation of the glass in our DFT code, 6 runs (104 atoms): 248 to 1,018 s each on 16 vCPUs (Intel Xeon).", "levels of the glass in our DFT code, once with HSE06 and twice with dielectric-dependent PBE0, 6 runs (104 atoms): 419 to 1,537 s each on 16 vCPUs (Intel Xeon).", "melt and quench of the insulator on the channel with PET-MAD, 10 runs (285 atoms): 787 to 1,950 s each on 16 vCPUs (AMD EPYC).", "r²SCAN relaxation of the stack in our DFT code, 10 runs (375 atoms): 430 to 2,099 s each on 16 vCPUs (Intel Xeon)."]}